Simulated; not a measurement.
{"film": "borophosphosilicate glass with three B and two P to 14 Si", "guest": "Rh", "charge": "0", "method": "Plane-wave PAW DFT in our DFT code, at Γ, in fixed periodic cells with one added atom of the guest. Many starts were proposed by a learned potential, and r²SCAN found every structure here, with a cutoff of 330 eV, coarse grids and a held total spin. Energies are single points at those structures, with a free spin and the program's search for lower electronic states, in r²SCAN, r²SCAN+rVV10 and PBEsol at 570 eV, and in HSE06 and DD-PBE0 at 510 eV. (The cutoffs are smooth, and the program's warnings quote their upper ends, 10% higher.) Another method may prefer another site, spin or path than r²SCAN's. DD-PBE0 is PBE0 with 1/ε∞ of exact exchange, here 0.46. A full shell with a wide gap was tested for a magnetic state only in r²SCAN. There is no spin–orbit coupling, and no thermal or zero-point term. A cell's highest filled and lowest empty Kohn–Sham levels are given where they lie at the guest, shifted for its images, which can put them outside the gap.", "cells": "The film is modelled by 5 periodic cells, with no surface, which were chosen from 12 for a low energy and a wide gap. Each was built from chosen groups, with no dangling bond, by Wooten, Winer and Weaire's bond switching on our own rough springs, at a chosen 2.18 g/cm³, so its chemistry is assumed, and a deposited film has more defects. The learned potential PET-MAD-S 1.6 then relaxed each, with or without a brief anneal, and kept whichever of 40 or more local disturbances lowered it, and r²SCAN+rVV10 relaxed it to zero stress. This record uses 2 of them.", "check_against_measurements": "This film and charge haven't been checked. In the method's main check, which it missed, singly charged ions' barriers in SiO₂ and As₂Se₃ were about a quarter too low. Six looser comparisons were from 56% too low to 31% too high, and four disputed or doubtful measurements were missed by factors of 2 to 9.", "known_errors": "Cells' barriers scatter by a median 21% of their mean. A missed chain leaves a barrier too high, and a missed site too low. Searched twice as hard from another seed, 11 barriers under 2.8 eV moved by a mean of 7% (37% at worst). Higher ones are usually too high: 11 moved by a mean of 12% (39% at worst), mostly downwards. The RPA, at r²SCAN's structures, differed from 113 full shells' barriers by a mean of 4%, and VASP's r²SCAN from 14 barriers by 1%. In cells four times as large, 9 barriers at charge +1 moved by a mean of 1.4%, and 3 other saddles weren't found again. Real films have rarer and deeper traps, and other defects, than a few small cells do.", "film_alone": {"atoms_in_a_cell": {"Si": 28, "B": 6, "P": 4, "O": 75}, "density_g_per_cm3": 2.26, "r²SCAN_permittivity_at_Γ_as_a_median_of_three_cells": {"static": 3.95, "optical": 2.19}, "gap_at_Γ_eV": {"r²SCAN": 5.89, "r²SCAN+rVV10": 5.76, "PBEsol": 5.25, "HSE06": 7.01, "DD-PBE0": 9.91}}, "definitions": "A cell's barrier is the highest top on the lowest chain of hops found that takes the guest from its lowest site to a site at least 10 Å away, and counts from the lowest site. The search, in r²SCAN, pulled the guest from the low sites in many directions, ran elastic bands between some of them, converged the saddles that mattered, and relaxed to both sides of each. The other methods were run only at the first site and r²SCAN's one or two highest tops, so they can miss their own highest. It's that atom's own barrier, with no field and no other defect. The charge is the whole cell's, and the barrier has no correction for its images. The film's strain energy is that of its atoms as they stand, with the guest taken away, over the untouched film. Its lasting change compares the last site with the first, each emptied and relaxed. Two of the film's atoms count as bonded up to 0.33 Å over their covalent radii's sum, unless both are Si, Ge, B or P and they share two or more N, O or C neighbours. A bond is listed as broken or made only if their distance also changes by over 0.5 Å, and a metal's contacts with metals, Si or Ge aren't listed.", "this_charge's_mean_energy_over_the_stablest_at_mid-gap_eV": {"r²SCAN": 0.28, "HSE06": 0.85}, "mean_barrier_eV": {"r²SCAN": 1.47, "r²SCAN+rVV10": 1.47, "PBEsol": 1.48, "HSE06": 1.39, "DD-PBE0": 1.35}, "methods_spread_percent_of_r²SCAN's": 9, "methods_agree_on_the_cells'_order": false, "rates": {"about": "log₁₀ of the rate a second of such a move, from each method's mean barrier, with an assumed prefactor of 10¹³ a second, no field, and the film and the charge unchanged. An error of 0.2 eV is 1.5 powers of ten at 400 °C.", "100 °C": {"r²SCAN": -6.9, "r²SCAN+rVV10": -6.9, "PBEsol": -7.0, "HSE06": -5.8, "DD-PBE0": -5.2, "r²SCAN's_slowest_and_fastest_cells": [-7.0, -6.7]}, "400 °C": {"r²SCAN": 2.0, "r²SCAN+rVV10": 2.0, "PBEsol": 1.9, "HSE06": 2.6, "DD-PBE0": 2.9, "r²SCAN's_slowest_and_fastest_cells": [1.9, 2.1]}}, "by_cell": {"cell 1": {"search": "208 pulls and 7 bands met 113 sites and 35 converged saddles, in 11,758 force calls, of which the last 4,005 gained little or nothing.", "barrier_eV": {"r²SCAN": 1.46, "r²SCAN+rVV10": 1.49, "PBEsol": 1.58, "HSE06": 1.32, "DD-PBE0": 1.27}, "r²SCAN": {"lowest_site": {"film's_bonds_changed": {"broken": {"Si–O": 1}}, "neighbours_Å": "O 1.93, O 2.06, Si 2.19", "guest's_Bader_charge_e": 0.06, "cell's_moment_μB": 1.0, "guest's_Hirshfeld_moment_μB": 0.9, "highest_filled_level": {"over_the_film's_valence_edge_eV": 2.36, "share_on_the_guest": 0.84}, "lowest_empty_level": {"over_the_film's_valence_edge_eV": 3.79, "share_on_the_guest": 0.81}, "film's_strain_energy_eV": 5.27, "atoms_within_3.6_Å_of_the_guest_xyz": "O 1.02 1.64 0.00; O -1.20 -1.65 0.30; Si 1.83 -0.93 -0.78; O -1.20 1.88 2.13; O 1.48 -2.10 -1.88; O 2.66 -1.75 0.39; O 2.92 0.05 -1.53; O 0.73 0.52 3.22; O -2.11 1.44 -2.18; Si 1.35 3.00 -0.70; P -1.36 -3.12 0.24; O -1.07 -1.88 -2.67"}, "highest_top": {"distance_from_the_lowest_site_Å": 7.0, "film's_bonds_changed_since_then": {"made": {"Si–O": 1}}, "neighbours_Å": "O 2.21, O 2.25, O 2.53", "guest's_Bader_charge_e": 0.15, "cell's_moment_μB": 1.0, "guest's_Hirshfeld_moment_μB": 1.04, "highest_filled_level": {"over_the_film's_valence_edge_eV": 4.24, "share_on_the_guest": 0.85}, "lowest_empty_level": {"over_the_film's_valence_edge_eV": 5.28, "share_on_the_guest": 0.71}, "film's_strain_energy_eV": 0.77, "atoms_within_3.6_Å_of_the_guest_xyz": "O -1.23 -1.61 -0.88; O 1.63 1.53 0.30; O 0.61 -0.45 -2.42; Si -2.56 -1.17 0.03; Si -0.65 -1.48 -2.41; O -2.63 -0.80 1.64; O -2.49 2.13 -0.20; P 2.29 2.35 1.32; O -3.50 -0.16 -0.82"}, "hops": [{"top_eV": 1.42, "neighbours_at_the_top_Å": "O 2.21, O 2.22, Si 2.54, O 2.61, Si 2.73", "next_site_eV": 0.87, "neighbours_there_Å": "O 2.10, O 2.16, Si 2.31, O 2.42", "guest_moves_Å": 3.8, "film's_largest_move_Å": 1.1, "lesser_sites_passed": 1}, {"top_eV": 1.25, "neighbours_at_the_top_Å": "O 2.14, O 2.29, O 2.48, Si 2.89", "next_site_eV": 0.72, "neighbours_there_Å": "O 2.15, Si 2.20, O 2.26", "guest_moves_Å": 1.7, "film's_largest_move_Å": 1.0}, {"top_eV": 1.46, "neighbours_at_the_top_Å": "O 2.21, O 2.25, O 2.53", "next_site_eV": 0.62, "neighbours_there_Å": "O 2.09, O 2.15, Si 2.28", "guest_moves_Å": 2.6, "film's_largest_move_Å": 1.2, "lesser_sites_passed": 1}, {"top_eV": 1.43, "neighbours_at_the_top_Å": "O 2.33, O 2.45, O 2.57, O 2.66, Si 2.85", "next_site_eV": 0.4, "neighbours_there_Å": "O 2.06, O 2.09, Si 2.25", "guest_moves_Å": 1.5, "film's_largest_move_Å": 1.1, "lesser_sites_passed": 1}, {"top_eV": 1.37, "neighbours_at_the_top_Å": "O 2.23, O 2.24, O 2.35, O 2.66", "next_site_eV": 0.83, "neighbours_there_Å": "O 1.98, O 2.01, Si 2.29", "guest_moves_Å": 1.9, "film's_largest_move_Å": 1.0, "lesser_sites_passed": 1}, {"top_eV": 1.26, "neighbours_at_the_top_Å": "O 2.21, O 2.28, O 2.34, Si 2.37, Si 2.43", "next_site_eV": 0.76, "neighbours_there_Å": "O 2.00, O 2.21, Si 2.22, O 2.38", "guest_moves_Å": 2.9, "film's_largest_move_Å": 1.1, "lesser_sites_passed": 2}], "film's_bonds_changed_at_the_end": {"broken": {"Si–O": 1}, "made": {"Si–O": 1}}, "lasting_change_in_the_film_eV": 0.0}}, "cell 2": {"search": "7 paths that a learned potential proposed, 136 pulls (2 of them drawing together atoms of the film that had lost a bond) and 12 bands met 111 sites and 34 converged saddles, in 8,835 force calls, of which the last 3,771 gained little or nothing.", "barrier_eV": {"r²SCAN": 1.48, "r²SCAN+rVV10": 1.44, "PBEsol": 1.38, "HSE06": 1.46, "DD-PBE0": 1.43}, "r²SCAN": {"lowest_site": {"film's_bonds_changed": {"broken": {"P–O": 1}}, "neighbours_Å": "O 1.97, P 2.15, O 2.19", "guest's_Bader_charge_e": 0.55, "cell's_moment_μB": 1.0, "guest's_Hirshfeld_moment_μB": 0.86, "highest_filled_level": {"over_the_film's_valence_edge_eV": 1.8, "share_on_the_guest": 0.79}, "lowest_empty_level": {"over_the_film's_valence_edge_eV": 3.69, "share_on_the_guest": 0.76}, "film's_strain_energy_eV": 5.15, "atoms_within_3.6_Å_of_the_guest_xyz": "O 1.92 -0.09 -0.43; P -0.08 2.01 -0.75; O -0.73 -1.80 -0.99; O -0.83 2.89 0.17; O -0.67 2.01 -2.26; Si 2.43 -0.70 -1.79; O 1.38 2.58 -1.06; P 0.09 -2.59 -1.96; O 1.53 -2.08 -2.14; O -2.85 0.62 -1.75"}, "highest_top": {"distance_from_the_lowest_site_Å": 7.7, "film's_bonds_changed_since_then": {"made": {"P–O": 1}}, "neighbours_Å": "O 2.05, Si 2.26, O 2.60, O 2.67", "guest's_Bader_charge_e": 0.06, "cell's_moment_μB": 1.0, "guest's_Hirshfeld_moment_μB": 0.99, "highest_filled_level": {"over_the_film's_valence_edge_eV": 2.17, "share_on_the_guest": 0.84}, "lowest_empty_level": {"over_the_film's_valence_edge_eV": 3.71, "share_on_the_guest": 0.85}, "film's_strain_energy_eV": 2.66, "atoms_within_3.6_Å_of_the_guest_xyz": "O -0.89 1.46 1.12; Si -0.70 2.07 -0.60; O 1.98 0.85 -1.45; O 0.20 -2.40 1.16; O 2.12 -1.68 -0.34; O 0.09 -2.49 -1.38; P 0.94 -2.69 -0.06; O -0.28 2.01 -2.23; Si 0.99 1.19 -2.71; Si -0.49 1.95 2.59; O 0.49 -0.24 -3.34; O 0.24 3.40 -0.16; O -2.24 2.57 -0.76; O -2.90 -1.75 1.15"}, "hops": [{"top_eV": 0.81, "neighbours_at_the_top_Å": "O 2.10, P 2.12, O 2.29, O 2.34", "next_site_eV": 0.33, "neighbours_there_Å": "O 2.12, O 2.17, P 2.22, O 2.53", "guest_moves_Å": 1.0, "film's_largest_move_Å": 1.2}, {"top_eV": 0.9, "neighbours_at_the_top_Å": "O 2.12, O 2.23, O 2.48", "next_site_eV": 0.42, "neighbours_there_Å": "O 2.16, O 2.17, Si 2.34, O 2.42", "guest_moves_Å": 1.2, "film's_largest_move_Å": 0.5}, {"top_eV": 1.35, "neighbours_at_the_top_Å": "O 2.21, O 2.37, O 2.41", "next_site_eV": 0.92, "neighbours_there_Å": "O 2.15, O 2.21, P 2.26", "guest_moves_Å": 3.4, "film's_largest_move_Å": 0.8, "lesser_sites_passed": 4}, {"top_eV": 1.42, "neighbours_at_the_top_Å": "O 2.12, P 2.29, O 2.42", "next_site_eV": 0.54, "neighbours_there_Å": "B 2.10, O 2.18, O 2.27, O 2.40, O 2.43", "guest_moves_Å": 3.4, "film's_largest_move_Å": 0.7, "lesser_sites_passed": 4}, {"top_eV": 1.48, "neighbours_at_the_top_Å": "O 2.05, Si 2.26, O 2.60, O 2.67", "next_site_eV": 0.85, "neighbours_there_Å": "O 2.11, O 2.25, P 2.33, O 2.61, Si 3.08", "guest_moves_Å": 4.0, "film's_largest_move_Å": 0.6, "lesser_sites_passed": 5}, {"top_eV": 1.46, "neighbours_at_the_top_Å": "O 2.00, P 2.24, O 2.52, O 2.59", "next_site_eV": 0.33, "neighbours_there_Å": "O 2.12, O 2.17, P 2.22, O 2.53", "guest_moves_Å": 3.4, "film's_largest_move_Å": 0.6, "lesser_sites_passed": 1}], "film's_bonds_changed_at_the_end": {"made": {"P–O": 1}}, "lasting_change_in_the_film_eV": 0.0}}}, "run_times": ["further relaxations at one charge, in r²SCAN at the searches' cutoff, in our DFT code, 2 runs (114 atoms): 220 to 258 s each on one H100.", "a stretch of the search for hops, in r²SCAN at the searches' cutoff, in our DFT code, 3 runs (114 atoms): 1,076 to 3,289 s each on one H100.", "single points in r²SCAN, with the search for lower states, in our DFT code, 6 runs (113 to 114 atoms): 228 to 700 s each on 8 vCPUs (AMD EPYC 9755).", "single points in r²SCAN, then r²SCAN+rVV10, then PBEsol, with the search for lower states, in our DFT code, 6 runs (114 atoms): 186 to 358 s each on 8 vCPUs (AMD EPYC 9755).", "single points in HSE06, then DD-PBE0, with the search for lower states, in our DFT code, 6 runs (114 atoms): 38 to 54 s each on one H100.", "relaxations of the film with the guest taken out, in r²SCAN at the searches' cutoff, in our DFT code, 2 runs (113 atoms): 366 to 369 s each on 4 vCPUs (AMD EPYC, AMD EPYC 9755).", "searches for saddles and their ends with a learned potential, and not DFT, 2 runs (114 atoms): 402 to 499 s each on one shared H100.", "saddles from proposed paths, in r²SCAN at the searches' cutoff, in our DFT code (114 atoms): 377 s on one H100."]}